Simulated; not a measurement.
{"formula": "Gd3NbO7", "space_group": "P-1", "property": "surface energy and band edges", "of": {"face": "(1 0 2)", "termination": "O, with O at 0.25 Å and O at 0.37 Å beneath it as cut"}, "method": {"name": "r²SCAN on a slab, with HSE06 for the band edges that are marked so", "program": "dft", "known_error": "Magnets with a gap are untested, and on ten faces of other crystals ionisation energies were on average 0.8 eV too low in r²SCAN and 0.4 eV off in HSE06, and up to 1.7 and 1.1 too low."}, "notes": ["The slab was started in the crystal's magnetic order, and no other was tried at the face.", "The band edges are the crystal's own, and leave out the face's states in the gap.", "The moments are sizes, for each element's outermost atoms, however deep those lie. Each is within a sphere whose radius is about 0.4 of its atom's shortest bond, so a change in that bond at the face changes the value by that alone.", "The cut breaks 12.4 Gd–O (2.29 to 2.71 Å) and 2.1 Nb–O (1.99 Å) bonds per nm², for the two new faces together.", "The slab's atoms weren't shaken in DFT, so any distortion that orders the orbitals at the face may have been missed. In our tests with a U on six faces whose ions have a choice of orbitals, shaking lowered two surface energies, by 12 and 23%.", "The slab is bare and stoichiometric. A learned potential (PET-OMat, with Tb for Gd) chose its cut and starting positions, from which r²SCAN relaxed it, with its middle held. A reconstruction may have been missed.", "The remaining notes are on the crystal's structure and ground state.", "In a wide-gap oxide of Ti, V, Nb, Ta, Mo or W, the gap in r²SCAN is typically 0 to 15% below the measured edge of absorption, by our tests.", "r²SCAN can choose the wrong magnetic order, or give one to a crystal that really has none."], "caution": "The crystal's structure or ground state is in some doubt; see the notes after the results.", "structure": {"cell": {"a": 6.41, "b": 6.522, "c": 7.625, "alpha": 73.17, "beta": 89.82, "gamma": 82.61}, "sites": [["Gd", "2i", 0.2613, 0.4645, 0.383], ["Gd", "2i", 0.2609, 0.4597, 0.8898], ["Gd", "2i", 0.4537, 0.9931, 0.7502], ["Nb", "1a", 0, 0, 0], ["Nb", "1b", 0, 0, 0.5], ["O", "2i", 0.0767, 0.6727, 0.1015], ["O", "2i", 0.0788, 0.6796, 0.5567], ["O", "2i", 0.0811, 0.9644, 0.7598], ["O", "2i", 0.2879, 0.0689, 0.0158], ["O", "2i", 0.2889, 0.0699, 0.4504], ["O", "2i", 0.4421, 0.3496, 0.6645], ["O", "2i", 0.4575, 0.3623, 0.1587]], "relaxed_in": "r²SCAN", "starting_structure": "a calculated one from the Alexandria database", "slab": {"atoms": 132, "thickness_A": 18.7, "surface_cell": {"a": 6.52, "b": 14.9, "gamma": 87.9}}}, "values": {"surface_energy_J_per_m2": 0.87, "ionisation_energy_eV": 6.39, "electron_affinity_eV": 3.24, "ionisation_energy_hse06_eV": 7.23, "electron_affinity_hse06_eV": 2.92, "gap_at_face_eV": 2.81, "filled_surface_states_above_valence_top_eV": 0.24, "empty_surface_states_below_conduction_bottom_eV": 0.11, "tensile_surface_stress_averaged_over_directions_N_per_m": 2.3, "outer_atoms_move_out_from_slab_middle_A": {"O": -0.07}, "moment_within_spheres_of_topmost_atoms_μB": {"Gd": 6.82}, "their_moment_within_spheres_in_the_crystal_μB": {"Gd": 6.84}}, "ground_state": {"method": "r²SCAN", "program": "dft", "energy_above_hull_meV_per_atom": 0, "magnetic_order": "ferrimagnetic", "kind_of_order_is_decided_in_this_method": false}, "notes_on_the_results": {"notes": ["The remaining notes are on the crystal's structure and ground state.", "The magnetic order is undecided, since the lowest states are too close to rank with confidence. Its opposed Gd moments are equal, as in an antiferromagnet, and it counts as ferrimagnetic only because no symmetry relates their sites.", "The gap depends on the order: in r²SCAN and on the same k-points, another state, with a net moment of 7.0 μB per formula unit, has a gap that is 0.06 eV narrower."]}, "run_times": {"this_property": ["The learned potential PET-OMat, first guess at the structure, which DFT may not use (22 atoms): 10 s on 4 vCPUs (Intel Xeon).", "The learned potential PET-OMat, screening and relaxations of candidate slabs, 4 runs: from 2.7 min (at most 96 atoms, 1 face) to 8.1 min (at most 96 atoms, 15 faces) on 16 vCPUs (AMD EPYC), summing to 21 min.", "r²SCAN relaxation in a fixed cell, 6 runs (spin-polarised, cell with vacuum): from 64 s (44 atoms, 9 k-points, 6 steps) to 6.7 min (132 atoms, 6 k-points, 7 steps) on 16 vCPUs (AMD EPYC), summing to 24 min.", "r²SCAN single point, 13 runs (spin-polarised): from 19 s (22 atoms, 48 k-points) to 5.2 min (132 atoms, 8 k-points, cell with vacuum) on 16 vCPUs, summing to 22 min.", "r²SCAN single point with band energies, 4 runs (spin-polarised): from 16 s (22 atoms, 24 k-points, bands at 1 k-point) to 13 min (132 atoms, 8 k-points, bands at 17 k-points, cell with vacuum) on 16 vCPUs (AMD EPYC), summing to 27 min.", "r²SCAN single point with band energies (22 atoms, 18 k-points, bands at 1 k-point, spin-polarised): 35 s on 4 vCPUs (AMD EPYC).", "HSE06 single point with band energies (22 atoms, 18 k-points, bands at 4 k-points, spin-polarised): 64 s on 16 vCPUs (AMD EPYC).", "HSE06 single point, 3 runs (spin-polarised, cell with vacuum): from 1.9 min (44 atoms, 4 k-points) to 10 min (88 atoms, 4 k-points) on 16 vCPUs (AMD EPYC), summing to 16 min.", "Together these used 30 vCPU-hours.", "These runs were for 3 cuts of its faces together."]}}